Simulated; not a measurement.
{"formula": "NaPuS2", "space_group": "R-3m", "property": "relaxed structure and formation energy", "method": {"name": "r²SCAN", "program": "dft", "known_error": "On compounds of Pa to Cm in our tests, with or without rVV10, it missed over 50 measured formation enthalpies by 0.07 to 0.08 eV per atom and 147 volumes by 2.2% on average."}, "notes": ["A learned potential took the relaxation's first steps, and DFT finished it. No distortion of lower symmetry was looked for, except any that an order of spins or orbitals brings, so the crystal may be unstable against one.", "The values with spin–orbit coupling rest on a further run, with no atom moved and the spins started along c. All the others leave it out. With Pa to Cm we haven't tested the coupling's effect on the formation energy against measurement, and it can differ much between functionals and between programs.", "The hull is built from a list of measured and predicted phases of these elements, in the same method. Most of those were relaxed by a learned potential and then loosely by DFT, which in a few left the potential's cell as it was.", "In our tests the cohesive energies of Th to Cm missed by up to 1 eV per atom.", "The density takes Pu's mass number as 244.", "Our list of phases has no other structure of this formula, so none was compared.", "A partly filled 5f shell has several states in r²SCAN, and a calculation can end in one that is up to 0.1 eV per atom above the lowest, with another gap and another ranking of the magnetic orders.", "The moments on plutonium are the spins alone, without the orbital moment, which opposes the spin and is usually as large or larger. The real moments on plutonium, and their order, may be quite different, or they may vanish. With five 5f electrons plutonium's real moment is about 1 μB at most, and with six it is zero, so a larger spin here doesn't mean a larger real moment.", "Plutonium has no stable isotope, so this crystal is radioactive.", "r²SCAN can choose the wrong magnetic order, or give one to a crystal that really has none."], "caution": "Some of these results are doubtful; see the notes after them.", "structure": {"cell": {"a": 4.096, "c": 19.73}, "sites": [["Na", "3a", 0, 0, 0], ["Pu", "3b", 0, 0, 0.5], ["S", "6c", 0, 0, 0.2437]], "relaxed_in": "r²SCAN", "before_relaxation": {"source": "a calculated one from the Open Quantum Materials Database", "left_out_as_compressed": true, "compared_with": "the relaxed cell, which is over 3% larger"}}, "values": {"formation_energy_eV_per_atom": -1.94, "energy_above_hull_meV_per_atom": 0, "cohesive_energy_eV_per_atom": 4.5, "band_gap_eV": 0.31, "gap_is_direct": false, "least_direct_gap_eV": 0.74, "density_g_per_cm3": 5.76, "volume_Å3_per_atom": 23.89, "magnetic_order": "ferromagnetic", "kind_of_order_is_decided_in_this_method": false, "net_moment_μB_per_formula_unit": 5.0, "formation_energy_with_spin_orbit_eV_per_atom": -1.921, "band_gap_with_spin_orbit_eV": 0.36, "dimensions_of_bonding": 3, "is_polar": false, "nearest_neighbours_Å": {"Pu–S": 2.81, "Na–S": 2.95}, "neighbours": {"Na": "6 S at 2.95 Å [NaS₆ octahedron]", "Pu": "6 S at 2.81 Å [PuS₆ octahedron, angles 86 to 94°]", "S": "3 Pu at 2.81 Å and 3 Na at 2.95 Å"}, "lowest_mixture_of_other_formulas": [{"formula": "NaPu5S8", "space_group": "I-4", "share_of_atoms": 0.7, "formation_energy_eV_per_atom": -2.113, "structure_is_by_analogy": true}, {"formula": "Na2S", "space_group": "Fm-3m", "share_of_atoms": 0.3, "formation_energy_eV_per_atom": -1.274, "structure_is_from": "the Materials Project"}], "energy_above_that_mixture_meV_per_atom": -79}, "notes_on_the_results": {"notes": ["Opposed spins lay about as low or lower in the rougher runs, and that order may not have been relaxed in the structure by which parallel spins then gained, so the kind of order isn't decided.", "Through its 6 S, Na shares edges with 6 Na and 6 Pu, and corners with 6 Pu. Through its 6 S, Pu shares edges with 6 Na and 6 Pu, and corners with 6 Na.", "The formation energy is relative to bcc Na, distorted δ-Pu (not its usual form, antiferromagnetic in r²SCAN, unlike the real metal) and orthorhombic S₈.", "The relaxed crystal is itself among the listed phases, one built by analogy with a form of NaCeS₂.", "The gap depends on the magnetic order: on the k-points of the final runs in r²SCAN, an order with opposed spins at +6.8 meV per Pu has a gap about 0.6 eV wider than the given order's.", "A distortion to a lower symmetry strains the crystal by up to 0.7%, which is averaged out in the structure that is given.", "The band gap is indirect, from Γ to the zone-boundary point k = (0.5, 0, 0.5). Both edges of the gap belong to the majority spin. The least direct gap within one spin lies at the zone-boundary point k = (0.5, 0, 0.5). r²SCAN puts the filled 5f levels of plutonium too high and the empty ones too low, so the real gap may be much wider than r²SCAN's. Here k is in the reciprocal axes of the conventional cell.", "Spin–orbit coupling changes the gap by at most a third, and on average narrows the direct gaps by under a third of the least one, so the bands are taken not to be inverted by it."]}, "run_times": {"relaxation_and_ground_state": ["The learned potential PET-OMat, first guess at the structure, which DFT may not use (4 atoms): 12 s on 4 vCPUs (AMD EPYC).", "r²SCAN single point, 6 runs (spin-polarised): from 14 s (4 atoms, 108 k-points) to 54 s (4 atoms, 405 k-points) on 4 vCPUs (Intel Xeon), summing to 3.0 min.", "r²SCAN single point, 8 runs (spin-polarised): from 18 s (8 atoms, 196 k-points, light settings) to 1.9 min (16 atoms, 128 k-points) on 16 vCPUs (Intel Xeon), summing to 6.6 min.", "r²SCAN relaxation (4 atoms, 500 k-points, spin-polarised, 6 steps): 2.8 min on 4 vCPUs (Intel Xeon).", "r²SCAN relaxation, 4 runs (spin-polarised): from 54 s (8 atoms, 108 k-points, 5 steps) to 3.5 min (16 atoms, 60 k-points, 7 steps) on 16 vCPUs (Intel Xeon), summing to 9.7 min.", "r²SCAN single point with band energies (4 atoms, 405 k-points, bands at 358 k-points, spin-polarised): 27 s on 16 vCPUs (Intel Xeon).", "r²SCAN single point with band energies, 3 runs (4 atoms, spin-polarised): from 27 s (108 k-points, bands at 16 k-points) to 73 s (405 k-points, bands at 15 k-points) on 4 vCPUs (Intel Xeon), summing to 2.7 min.", "r²SCAN+SOC single point with band energies (4 atoms, 108 k-points, bands at 16 k-points): 74 s on 4 vCPUs (Intel Xeon).", "r²SCAN+SOC single point with band energies (4 atoms, 108 k-points, with a search for the band edges over many further k-points): 45 s on 16 vCPUs (Intel Xeon).", "Together these used 5.3 vCPU-hours."]}}